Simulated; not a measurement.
{"formula": "GeAs", "space_group": "R3m", "property": "Bader charges", "method": {"name": "r²SCAN+rVV10, with Bader's analysis of the density", "program": "our DFT code", "known_error": "In our tests on over 100 crystals, our DFT code's and VASP's mean charges of an element differed by 0.01 e in the median, and by about 0.3 e at most, in perchlorates, where our DFT code's match a calculation with all the electrons."}, "notes": ["A Bader charge is not an oxidation state: in a salt it's usually smaller, and in an alloy it also counts how the atoms share the space.", "Our own script averages the atoms' charges, and gives any maximum of the density on a bond between two like atoms of a non-metal or metalloid to those atoms.", "Electrons between the atoms, as in an electride, count as an atom's unless the density has a maximum there."], "caution": "The crystal's structure or ground state is in some doubt; see the notes after the results.", "structure": {"cell": {"a": 3.765, "c": 23.591}, "sites": [["Ge", "3a", 0, 0, 0], ["Ge", "3a", 0, 0, 0.104], ["As", "3a", 0, 0, 0.2858], ["As", "3a", 0, 0, 0.4849]], "relaxed_in": "r²SCAN+rVV10", "starting_structure": "a calculated one from the Alexandria database"}, "values": {"mean_charges_e": {"Ge": 0.32, "As": -0.32}, "mean_basin_volumes_Å3": {"Ge": 20.1, "As": 28.2}}, "ground_state": {"method": "r²SCAN+rVV10", "program": "our DFT code", "energy_above_hull_meV_per_atom": 20, "magnetic_order": "none"}, "notes_on_the_results": {"notes": ["The remaining notes are on the crystal's structure and ground state.", "The crystal lies 20 meV per atom above another structure of this formula, one from the Materials Project in space group C2/m.", "The ground state's bands, in r²SCAN+rVV10, touch or overlap only slightly, and that functional can close a real gap."]}, "run_times": {"this_property": ["Our DFT code, r²SCAN+rVV10 single point with Bader charges (4 atoms, 2,700 k-points): 63 s on 4 vCPUs (Intel Xeon)."]}}